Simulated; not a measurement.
{"formula": "Ca2AgIn", "space_group": "P4/mmm", "property": "optical response and colour of a metal", "method": {"name": "r²SCAN", "program": "dft", "known_error": "In our tests on 21 metals, its reflectance near 633 nm missed the measured one by 4 percentage points in the median, but by 19 to 28 in copper, TiN and AuAl₂, and in an earlier test by 38 in VN."}, "notes": ["The spectrum is that of independent particles, without local fields or spin–orbit coupling. The free electrons' damping isn't calculated, but taken as 0.1 eV. The transitions between bands are smeared by 0.1 eV, and their lifetimes, which would smooth peaks and dips, are left out.", "A reflectance is a flat surface's at normal incidence, and the colour is that of its mirror reflection in daylight. They and ε are means over polarisations. The film is free-standing and has that mean ε, and the sunlight is AM1.5G. The sphere is far smaller than the wavelength, and a value for a range is a mean over photon energy. The dip is the lowest clear local minimum from 390 to 750 nm, and its place is only rough.", "r²SCAN puts the filled d bands of Ag too high, so any transitions from them begin too low, in a true metal by some tenths of an eV.", "The lowest plasmon is taken as the first energy at which ε₁ rises through zero with an ε₂ under 2, or under 5 if that zero is sharp. The strongest peak of energy loss can lie far higher. Over 8 eV ε₁ often grazes zero, so the plasmon can be many eV wide, and another zero could have counted. Its energy hasn't been tested against measurement."], "caution": "The crystal's structure or ground state is in some doubt; see the notes after the results.", "values": {"unscreened_plasma_energy_of_free_electrons_eV": 5.68, "polarisation_of_plasmon_and_onset": "none, as they are those of the mean ε", "lowest_plasmon_eV": 10.49, "interband_onset_eV": null, "reflectance_percent": {"450 nm": 49, "550 nm": 42, "633 nm": 57, "650 nm": 58}, "permittivity_at_633_nm": {"ε1": -4.4, "ε2": 7.8}, "dip_in_reflectance": {"wavelength_nm": 550, "reflectance_percent": 42}, "interband_ε2": {"0.5 eV": 45, "0.75 eV": 22, "1 eV": 8.8, "1.25 eV": 6.0, "1.5 eV": 5.6, "2 eV": 7.2, "3 eV": 6.9, "5 eV": 3.8}, "plasmonic_quality_−ε1/ε2_at_633_nm": 0.57, "colour_CIELAB": {"L*": 74, "a*": 8, "b*": -3, "C*": 9}, "sunlight_absorbed_by_an_opaque_piece_percent": 34, "daylight_through_a_10_nm_film_percent": 45, "width_of_hyperbolic_range_eV": 0.0, "absorption_of_a_small_sphere_in_water_um2_per_um3": {"400 to 700 nm": 31, "700 to 1350 nm": 8.7}, "mean_interband_ε2_from_800_to_2500_nm": 16}, "structure": {"cell": {"a": 5.377, "c": 3.702}, "sites": [["Ca", "2e", 0, 0.5, 0.5], ["Ag", "1a", 0, 0, 0], ["In", "1c", 0.5, 0.5, 0]], "relaxed_in": "r²SCAN", "starting_structure": "a calculated one from the Alexandria database"}, "ground_state": {"method": "r²SCAN", "program": "dft", "energy_above_hull_meV_per_atom": 33, "magnetic_order": "none"}, "notes_on_the_results": {"notes": ["With the transitions between bands, the lowest plasmon lies at 10.49 eV, where the mean ε₁ rises through zero and ε₂, with the free electrons' part, is 0.33. By axis, the lowest plasmons are: none under 8 eV across c and 6.92 eV along c.", "Up to 8 eV, the mean ε₂ of the transitions between bands has local peaks of 9.4 at 2.5 eV and 3.3 at 7.3 eV. It is already over 1 at 0.3 eV, the lowest energy that is looked at, so no onset is given. A clear window, in which it stays under 1 just above the plasmon, is looked for only where the plasmon lies under 5 eV.", "At 633 nm, by axis, ε is −5.5 + 5.7i across c and −2.2 + 12i along c. Depending on the polarisation, it reflects 60% across c and 49% along c, a contrast of 11 points.", "Between 0.5 and 5 eV, a small sphere of it in water absorbs with its most prominent peak at 2.08 eV, where its cross-section for each volume is 33 μm² per μm³ and ε is −3.1 + 5.6i for the polarisation that absorbs most. By 5 eV that cross-section has risen further, to 110. The sphere's plasmon needs ε₁ near −3.5 and a small ε₂.", "From 6.93 eV to 7.24 eV, ε₁ is negative for one polarisation and positive for another. But to count as hyperbolic it has to be larger in size than ε₂ in both, and no such range is 0.05 eV wide. Within that stretch it comes nearest at 7.08 eV, where ε is −0.45 + 2.6i across c and 0.41 + 2.8i along c.", "The remaining notes are on the crystal's structure and ground state.", "The crystal's relaxation began in space group Pmm2 with 4 atoms in the primitive cell, and ended within 0.03 Å of the higher symmetry of space group P4/mmm.", "Another structure of this formula, one from Alexandria in space group P2/m, lies 12 meV per atom below the crystal."]}, "run_times": {"this_property": ["r²SCAN single point with independent-particle optics (4 atoms, 560 k-points, 280-point k-mesh for the optics, 67 bands, k·p interpolation between the k-points): 55 s on 4 vCPUs (Intel Xeon)."]}}